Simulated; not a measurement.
{"formula": "AgPd4Se8", "space_group": "F-43m", "property": "Bader charges", "method": {"name": "r²SCAN, with Bader's analysis of the density", "program": "our DFT code", "known_error": "In our tests on over 100 crystals, our DFT code's and VASP's mean charges of an element differed by 0.01 e in the median, and by about 0.3 e at most, in perchlorates, where our DFT code's match a calculation with all the electrons."}, "notes": ["Sites are numbered by element in the order of the structure's list, and are given only where an element's atoms differ by 0.05 e or more.", "A Bader charge is not an oxidation state: in a salt it's usually smaller, and in an alloy it also counts how the atoms share the space.", "Our own script averages the atoms' charges, and gives any maximum of the density on a bond between two like atoms of a non-metal or metalloid to those atoms.", "Electrons between the atoms, as in an electride, count as an atom's unless the density has a maximum there."], "structure": {"cell": {"a": 10.616}, "sites": [["Ag", "4a", 0, 0, 0], ["Pd", "16e", 0.3776, 0.3776, 0.3776], ["Se", "16e", 0.1394, 0.1394, 0.1394], ["Se", "16e", 0.6139, 0.6139, 0.6139]], "relaxed_in": "r²SCAN", "starting_structure": "a calculated one from the Alexandria database"}, "values": {"mean_charges_e": {"Ag": 0.32, "Pd": 0.33, "Se": -0.2}, "charges_of_unlike_sites_e": {"Se1": -0.24, "Se2": -0.16}, "mean_basin_volumes_Å3": {"Ag": 23.5, "Pd": 15.8, "Se": 26.6}}, "ground_state": {"method": "r²SCAN", "program": "our DFT code", "energy_above_hull_meV_per_atom": 36, "magnetic_order": "none"}, "run_times": {"this_property": ["Our DFT code, r²SCAN single point with Bader charges (13 atoms, 7×7×7 k-mesh): 34 s on 4 vCPUs (AMD EPYC)."]}}